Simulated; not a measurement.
{"formula": "Mg2VNi3Bi3", "space_group": "Cc", "property": "orbital make-up of the electronic states", "method": {"name": "r²SCAN, with Löwdin's projections of the states", "program": "our DFT code", "known_error": "In our tests on 61 crystals, our DFT code and VASP agreed within 0.05 eV on a centre and 1 point on a share nine times in ten, but another choice of orbitals often changes a share by 10 to 60% of itself, and typically moves a centre by 0.1 eV, or by 0.3 for an early metal's d and 0.7 for a metal's p."}, "notes": ["Our DFT code projects the states on free atoms' orbitals, made orthogonal by Löwdin's method, and our own script averages over energy, so counts and shares are approximate.", "A shell's centre is the mean energy of the middle 80% of its filled states, over all its element's atoms, and its marks are the means around their 10% and 90% points. Its count includes its share of the bonds, so a formally empty shell has one too.", "Energies are from the valence-band top, and states are counted down to −12 eV, or −17 for V 3d, Bi 6s and Bi 6p. A shell may have gaps between its marks, so its centre is a mean and needn't be a level. Weight in a distant band can pull a mark far out, and the centre too.", "The shares of the highest filled and the lowest empty state are means over any states that are degenerate with them. Those within 0.3 eV can differ, since a flatter band nearby can outweigh that state.", "The rest of the states lies in shells that aren't named, such as most elements' outer s, or in no orbital, as between the atoms. Most metals' empty p shells aren't projected on, so their neighbours' counts and shares take in part of that weight.", "These states are calculated without spin–orbit coupling, which would split Bi 6p.", "The remaining notes are on the crystal's structure and ground state.", "Without spin–orbit coupling, the gap in r²SCAN of a compound of Pb, Bi or Po can be far wider than the real one, as it is in PbTe and Bi₂Te₃.", "r²SCAN can choose the wrong magnetic order, or give one to a crystal that really has none."], "caution": "The crystal's structure or ground state is in some doubt; see the notes after the results.", "structure": {"cell": {"a": 7.498, "b": 12.977, "c": 7.493, "beta": 109.42}, "sites": [["Mg", "4a", 0, 0.0832, 0], ["Mg", "4a", 0.0062, 0.2501, 0.5002], ["V", "4a", 0.0079, 0.4162, 0.0063], ["Ni", "4a", 0.3602, 0.4161, 0.1213], ["Ni", "4a", 0.3866, 0.2401, 0.6213], ["Ni", "4a", 0.3898, 0.0754, 0.1362], ["Bi", "4a", 0.2509, 0.0824, 0.7561], ["Bi", "4a", 0.2553, 0.4137, 0.7491], ["Bi", "4a", 0.2571, 0.2463, 0.2504]], "relaxed_in": "r²SCAN", "starting_structure": "a calculated one from the Open Quantum Materials Database"}, "values": {"filled_shells": {"V 3d": {"electrons_per_atom": 3.8, "centre_eV": -1.84, "lower_mark_eV": -3.8, "upper_mark_eV": -0.4}, "Ni 3d": {"electrons_per_atom": 9.0, "centre_eV": -2.03, "lower_mark_eV": -3.2, "upper_mark_eV": -1.1}, "Bi 6s": {"electrons_per_atom": 1.8, "centre_eV": -11.66, "lower_mark_eV": -12.3, "upper_mark_eV": -8.1}, "Bi 6p": {"electrons_per_atom": 4.1, "centre_eV": -3.52, "lower_mark_eV": -5.6, "upper_mark_eV": -1.0}}, "shares_within_0.3_eV_of_the_valence_band_top_percent": {"Ni 3d": 34, "V 3d": 30, "Bi 6p": 25, "Bi 6s": 1, "the rest": 10}, "shares_within_0.3_eV_of_the_conduction_band_bottom_percent": {"V 3d": 44, "Ni 3d": 31, "Bi 6p": 15, "Bi 6s": 4, "the rest": 7}, "shares_of_the_highest_filled_state_percent": {"Ni 3d": 32, "Bi 6p": 31, "V 3d": 26, "Bi 6s": 1, "the rest": 10}, "shares_of_the_lowest_empty_state_percent": {"V 3d": 41, "Ni 3d": 37, "Bi 6p": 13, "Bi 6s": 3, "the rest": 6}}, "ground_state": {"method": "r²SCAN", "program": "our DFT code", "energy_above_hull_meV_per_atom": 66, "magnetic_order": "antiferromagnetic"}, "notes_on_the_results": {"notes": ["The remaining notes are on the crystal's structure and ground state.", "The ground state's band edges weren't searched for again with spin–orbit coupling, so its gap with that may be too wide."]}, "run_times": {"this_property": ["Our DFT code, r²SCAN single point with density of states (36 atoms, 48 k-points, 320-point k-mesh for the density of states, spin-polarised): 27 min on 16 vCPUs (AMD EPYC)."]}}